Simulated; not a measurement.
{"property": "core-level binding energies and their shifts (XPS)", "surface": "dried amorphous SiO₂, with strained, exposed Si and 1.4 free OH per nm²", "species": "imidazole (imidazole), adsorbed whole. 1 of its N is bonded to 1 Si of the surface.", "structure_from": "r²SCAN+rVV10 in our DFT code relaxed it, after a search with a learned potential. It's the lowest structure found in which the adsorbate stays whole, and its reactions, which may lead lower, weren't searched for.", "series": ["Core levels after adsorption of aromatic rings on dried amorphous SiO₂, with strained, exposed Si and 1.4 free OH per nm², changing the ring", "Core levels after adsorption of imidazole on amorphous SiO₂, changing how the surface is ended"], "slab": "The slab was cut from a glass that the learned potential PET-MAD-S 1.6 quenched from the melt, and that r²SCAN+rVV10 relaxed to zero stress. Its lower part is held, and the cut bonds there are capped with H or OH. That potential chose which silanols to condense, and annealed the top, and r²SCAN+rVV10 then chose among several forms. Here its cell has 58 O, 29 Si, 12 H, 3 C and 2 N in all, on 1.45 nm², which makes 0.69 of the added species per nm². This is one patch of 1.5 nm² of one glass, whose sites differ from each other and from other patches'. It has strained small rings, and hollows about 5 Å deep. Its two silanols are a vicinal pair, with no hydrogen bond. One top Si is strongly flattened, and may be unusually reactive. The clean face is metastable, as a rearranged form of a slab of 95 atoms lies about 2.4 eV lower in r²SCAN+rVV10.", "definition": "A binding energy is the energy that takes one electron out of that atom's core shell, with the other electrons relaxed and the nuclei held, as in the main line of an X-ray photoelectron spectrum (XPS). It counts from the clean face's vacuum level, with the substrate's own lines held where they are on the clean face, as spectra are aligned in practice. A measured spectrum counts from the sample's Fermi level, and so lies several eV lower, so it's the distances between the lines here, the substrate's included, that compare with one. A shift is this line less the other, so that a positive one is a higher binding energy. Its initial-state part is the change in the depth of the shell's Kohn–Sham level without a hole, and its final-state part is the rest, which is negative where the hole is better screened. Satellites, multiplets and vibrations are left out.", "method": "Plane-wave PAW DFT in VASP 6.6.1, in r²SCAN, HSE06 and PBEsol, all on that one structure, with a cutoff of 450 eV, real-space projectors, Gaussian smearing of 0.05 eV, the Γ point, and the Coulomb kernel cut off across the vacuum. The PAW files are O, Si_GW, H, C and N_GW. Each energy is the difference of two self-consistent total energies, with and without the hole (ΔSCF). The hole is spherical and has no spin, and the rest of the core is frozen. The runs have no spin. The electron leaves the slab. Our own classical correction turns the thin slab, with a hole in every cell, into a thick solid with one hole. It treats the hole as a charge in a layered dielectric (after Komsa and Pasquarello, Phys. Rev. Lett. 110, 095505, 2013), whose permittivity is the slab's own answer to a field in r²SCAN. With a hole the bands' fillings are held, with few or no empty bands, so VASP's warnings of too few bands and of their order are expected. The energy is minimised until a step gains under 3 meV, or for at most 16 steps (twice, if those still gain over 30), in PBEsol from the ground state's orbitals, and then in each other functional from the last one's. That aims at the state which grows out of the ground state, though where the hole pulls an empty level down, electrons can drift into it. Charges are Bader's, from critic2, and count the hole's own. They're only a rough guide to a shift, since a hole makes its atom's basin swell, and the border between two atoms of one element moves easily. So a species' gain of Bader electrons overstates what the hole draws from the slab, most of all where its atom is bonded to the surface. A bond here is a distance within about 0.4 Å of the sum of two covalent radii.", "scale": "The calculation gives only differences, so each functional is made to match one measured line of each element, which no shift depends on: N 1s at 405.52 eV in NH3 gas (as given by Jana and Herbert, 2023); C 1s at 290.84 eV in CH4 gas (as given by Wang and Chong, 2025); Si 2p3/2 at 107.1 eV in SiH4 gas (our estimate from the 107.3 eV that Ozaki et al., 2016 give for Si 2p, which we take for the doublet's centre); O 1s at 539.9 eV in H2O gas (as given by Ozaki et al., 2016).", "known_errors": "Our lab check was on OH, water and small molecules on oxides, half of them on TiO₂. r²SCAN missed 14 measured shifts between two lines of one element in one sample by 0.30 eV on average, or 11% of their mean size (HSE06 by 0.31 eV and PBEsol by 0.29 eV), and by 1.1 at most, and had the right sign in 14 of the 14 of 0.2 eV or more. It missed 4 distances between lines of unlike elements by 0.34 eV on average, or 0.16% (HSE06 by 0.26 eV and PBEsol by 0.53 eV), and by 0.5 at most. That met our own marks. It had no case like this one, with such a species on this sort of substrate, so these values' errors may be larger. On the molecules by which we chose the PAW files, r²SCAN's shifts differed on average from those of all-electron PySCF, whose whole core relaxes, by 0.04 eV for N (1%; 8 molecules; 0.02 eV in the final-state part alone), 0.05 eV for C (1%; 10 molecules; 0.03 eV in the final-state part alone), 0.18 eV for Si (7%; 6 molecules; 0.11 eV in the final-state part alone) and 0.03 eV for O (2%; 8 molecules; 0.05 eV in the final-state part alone). In tests on a few insulators and semiconductors, a line moved by 0.03 eV on average and 0.16 at most with the holes twice as far apart, at the same coverage (21 holes, in PBEsol); by 0.03 eV on average and 0.10 at most with a thicker slab (9 holes, in PBEsol); by 0.01 eV on average and 0.08 at most with a finer k-mesh (15 holes, in PBEsol); by 0.03 eV on average and 0.13 at most with a cutoff of 600 eV and exact projectors (9 holes, in r²SCAN). Between our thin slabs of one compound, the distance of the substrate's own lines from each other varies by up to about 0.4 eV (0.7 in SrTiO₃). No shift of a surface species from a free molecule was checked against measurements, and such a one also has the error of the face's vacuum level. The lines are for this coverage, and include the field of the species in the other cells. In three PBEsol tests outside metals, a quarter of the coverage moved a line by 0.14 to 0.37 eV, or 14 to 27% of the species' change to the vacuum level. A line also depends on its structure: bonds 0.02 Å shorter moved one molecule's Hf 4f by 0.22 eV.", "substrate": {"about": "Its own lines are of a hole on one atom near the clean slab's middle, which is only 5 Å under its outermost atoms, moved by their initial-state shifts to the mean of that element's atoms there.", "binding_energy_eV": {"Si 2p3/2": {"r²SCAN": 108.81, "HSE06": 108.85, "PBEsol": 108.57}, "O 1s": {"r²SCAN": 538.17, "HSE06": 538.16, "PBEsol": 538.18}}, "standard_deviation_of_those_atoms'_levels_in_r²SCAN_eV": {"Si": 0.18, "O": 0.16}, "electronic_permittivity_in_the_slab's_middle_in_r²SCAN": 2.3, "change_of_the_vacuum_level_from_the_clean_face's_in_r²SCAN_eV": -1.6}, "lines": [{"line": "N 1s", "atom": "N1", "which_is": "N in imidazole, bonded to 2 C, and to Si of the surface", "atoms_like_it_with_itself": 1, "bond_lengths_ang": {"C": [1.33, 1.38], "surface Si": [1.87]}, "height_over_the_clean_face's_outermost_heavy_atom_ang": 0.1, "binding_energy_eV": {"r²SCAN": 407.02, "HSE06": 407.1, "PBEsol": 407.07}, "shifts": [{"from": "free imidazole's N bonded to 2 C", "eV": {"r²SCAN": 2.69, "HSE06": 2.72, "PBEsol": 2.62}, "initial-state_part_in_r²SCAN_eV": 3.62, "final-state_part_in_r²SCAN_eV": -0.93}], "in_r²SCAN": {"bader_charge_without_and_with_the_hole_e": [-1.48, -1.28], "species'_gain_of_bader_electrons_with_the_hole": 0.12, "correction_for_the_hole's_images_already_included_eV": 2.4}}, {"line": "C 1s", "atom": "C2", "which_is": "C in imidazole, bonded to H, C and N", "atoms_like_it_with_itself": 2, "bond_lengths_ang": {"H": [1.08], "C": [1.36], "N": [1.38]}, "height_over_the_clean_face's_outermost_heavy_atom_ang": 0.8, "binding_energy_eV": {"r²SCAN": 292.65, "HSE06": 292.73, "PBEsol": 292.65}, "shifts": [{"from": "free imidazole's C bonded to H, C and N (the one at 290.84 eV in r²SCAN, 1.37 and 1.37 Å from its heavy neighbours)", "eV": {"r²SCAN": 1.81, "HSE06": 1.84, "PBEsol": 1.72}, "initial-state_part_in_r²SCAN_eV": 2.6, "final-state_part_in_r²SCAN_eV": -0.79}], "in_r²SCAN": {"bader_charge_without_and_with_the_hole_e": [0.48, -0.76], "species'_gain_of_bader_electrons_with_the_hole": 0.1, "range_of_the_like_atoms'_initial-state_shifts_from_this_one_eV": [0.0, 0.29], "correction_for_the_hole's_images_already_included_eV": 2.43}}, {"line": "N 1s", "atom": "N3", "which_is": "N in imidazole, bonded to H and 2 C", "atoms_like_it_with_itself": 1, "bond_lengths_ang": {"H": [1.01], "C": [1.34, 1.38]}, "height_over_the_clean_face's_outermost_heavy_atom_ang": 1.8, "binding_energy_eV": {"r²SCAN": 408.54, "HSE06": 408.58, "PBEsol": 408.5}, "shifts": [{"from": "free imidazole's N bonded to H and 2 C", "eV": {"r²SCAN": 1.8, "HSE06": 1.82, "PBEsol": 1.71}, "initial-state_part_in_r²SCAN_eV": 2.53, "final-state_part_in_r²SCAN_eV": -0.73}], "in_r²SCAN": {"bader_charge_without_and_with_the_hole_e": [-1.34, -1.28], "species'_gain_of_bader_electrons_with_the_hole": 0.12, "correction_for_the_hole's_images_already_included_eV": 2.47}}, {"line": "C 1s", "atom": "C4", "which_is": "C in imidazole, bonded to H and 2 N", "atoms_like_it_with_itself": 1, "bond_lengths_ang": {"H": [1.08], "N": [1.33, 1.34]}, "height_over_the_clean_face's_outermost_heavy_atom_ang": 0.8, "binding_energy_eV": {"r²SCAN": 293.76, "HSE06": 293.91, "PBEsol": 293.69}, "shifts": [{"from": "free imidazole's C bonded to H and 2 N", "eV": {"r²SCAN": 1.84, "HSE06": 1.91, "PBEsol": 1.73}, "initial-state_part_in_r²SCAN_eV": 2.75, "final-state_part_in_r²SCAN_eV": -0.91}], "in_r²SCAN": {"bader_charge_without_and_with_the_hole_e": [1.08, -0.15], "species'_gain_of_bader_electrons_with_the_hole": 0.13, "correction_for_the_hole's_images_already_included_eV": 2.42}}, {"line": "Si 2p3/2", "atom": "Si5", "which_is": "surface Si bonded to 4 O, and to N of the species", "atoms_like_it_with_itself": 1, "bond_lengths_ang": {"O": [1.69, 1.73, 1.74, 1.74], "species N": [1.87]}, "height_over_the_clean_face's_outermost_heavy_atom_ang": -1.5, "binding_energy_eV": {"r²SCAN": 109.18, "HSE06": 109.25, "PBEsol": 108.93}, "shifts": [{"from": "the substrate's own line", "eV": {"r²SCAN": 0.37, "HSE06": 0.4, "PBEsol": 0.36}, "initial-state_part_in_r²SCAN_eV": 0.64, "final-state_part_in_r²SCAN_eV": -0.27}], "in_r²SCAN": {"bader_charge_without_and_with_the_hole_e": [3.22, 3.32], "correction_for_the_hole's_images_already_included_eV": 2.2}}], "agreement_of_the_functionals": {"shifts_whose_sign_they_agree_on": 5, "shifts_whose_sign_they_disagree_on": 0, "their_mean_span": "0.11 eV, or 6% of the shifts' mean size"}, "clean_face's_top_atoms'_binding_energies_in_r²SCAN_eV": ["Si bonded to 4 O, 1.1 Å deep: 109.34"], "structure": {"about": "In Å, with z along the outward normal. The atoms with lines are numbered, and the rest of the species and the slab's nearest atoms follow.", "cell_ang": [[12.048, 0.0, 0.0], [-0.184, 12.041, 0.0], [0.0, 0.0, 23.0]], "atoms": ["N1 0.00 0.00 0.00", "C2 0.60 -1.09 0.61", "N3 1.15 0.73 1.69", "C4 0.35 1.09 0.67", "Si5 -0.89 0.06 -1.64", "C 1.31 -0.64 1.67", "H 0.47 -2.08 0.21", "H 1.91 -1.16 2.40", "H 1.57 1.37 2.33", "H 0.06 2.09 0.42", "O 0.10 1.03 -2.61", "O -1.63 1.53 -1.12", "O 0.03 -1.34 -2.13", "O -2.41 -0.77 -1.50", "O -2.26 0.55 -4.05", "Si -2.97 2.33 -1.45", "Si 0.15 1.78 -4.02", "O 1.96 -4.68 -0.68", "Si -4.01 -0.39 -1.71", "Si 1.21 -1.79 -3.15", "O 1.87 -7.27 -0.14", "O -2.06 -2.08 -3.96", "O 2.17 -2.98 -2.57", "O -4.16 1.17 -1.16", "O -2.68 3.83 -0.82", "Si -3.02 -0.85 -4.34"]}, "run_times": ["the ground state of a slab in VASP, in PBEsol and then r²SCAN and then HSE06, with its answer to a field (104 atoms): 1,029 s on 16 vCPUs (AMD EPYC).", "a core hole of a slab in VASP, in PBEsol and then r²SCAN and then HSE06, 5 runs (104 atoms): 469 to 669 s each on 16 vCPUs (AMD EPYC)."]}